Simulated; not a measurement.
{"step": "Co(acac)* + H* → Co* + Hacac*", "abbreviations": {"Hacac": "acetylacetone (enol), C5H8O2", "acac": "acetylacetonate, C5H7O2"}, "face": "CoSi₂(110)", "about": "Part of a network of reactions for the thermal atomic layer deposition of CoSi2 on itself. The slab was cut from the crystal at rev-vdW-DF2's lattice (a = 5.349 Å), and is 7.6 Å thick, with its lowest 60% of atoms held and Co and Si outermost. In rev-vdW-DF2 its surface energy is 16% above that of the lowest face that was tried, (111), at chemical potentials midway between those of the film's equilibria with its two neighbouring solids. In rev-vdW-DF2's tests of this slab with Cl, CO and an adatom, a finer k-mesh than the energies' moved an energy of adsorption by up to 0.03 eV (1.8%), a wider cell (where the site was the same) by 0.02 eV (1.3%), and more held layers by 0.03 eV (1.8%), where the percentages are of those energies' mean size.", "method": "Plane-wave PAW DFT in our DFT code. rev-vdW-DF2 made the structures and vibrations, from starts that learned potentials proposed, and r²SCAN+rVV10, optB88-vdW and RPBE are single points on those structures. optB88-vdW is close kin to rev-vdW-DF2, so their agreement shows little, and RPBE has no dispersion, so it binds large fragments too weakly. A star marks what is adsorbed. Each fragment is alone in its cell on a clean face, where a film that grows is crowded and rough. Energies are electronic, with no zero-point energy unless they say so. The slab is Co30Si60, with its lowest 54 atoms held, in a cell of 1.21 nm² by 25 Å, with a dipole correction. Its k-mesh is 2×2 shifted for structures and 3×3 shifted for energies, which are extrapolated from a Gaussian smearing of 0.2 eV. Each energy had a search for lower electronic states. rev-vdW-DF2's also tested for a magnet, and the other methods have spin only where it found one. Wavenumbers are with the slab held still, so by the reduced mass the stretch of a bond to one of its atoms is too low, by up to about half where that atom is much the lighter. Reactants and products are each at their lowest found, and apart, from runs that aren't among those timed here. Atoms count as bonded within 1.22 times the sum of their covalent radii plus 0.1 Å, and hollows of different stacking aren't told apart.", "search": "The learned potential PET-MAD began 64 scans, and refined the lowest. Another learned potential climbed from 32 copies of the lowest tops. DFT tried 1 of the lowest paths, and a lower one may exist. Moves between sites and conformers are taken to be faster than the step. One calculator jumped between all these structures, which is the likely cause of any warning on its trajectory's energy.", "known_errors": ["Against 15 barriers of small molecules on Ru, Rh, Ir and NiAl, derived from measurements (three are those of functionals that match molecular beams, one of them RPBE), the mean absolute error was 0.41 eV (46% of the mean size) in rev-vdW-DF2, 0.50 (55%) in r²SCAN+rVV10, 0.35 (39%) in optB88-vdW and 0.16 (18%) in RPBE. On average rev-vdW-DF2 put the 7 from the gas 0.56 eV (77%) too low, the 5 splittings on the surface 0.29 eV (31%) too low and the 3 recombinations 0.28 eV (22%) too high. In rev-vdW-DF2, 29 differences between them of over 0.2 eV (0.87 on average) were 58% off, and 86% had the right sign. So rev-vdW-DF2 missed our pass mark (0.2 eV and 25%, with differences under 50% off and 85% right in sign). RPBE met it. Trends between faces are barely tested. No measured case had a halogen, a precursor or a large ligand, or was on Mo or a silicide.", "In all 26 whole reactions that were checked against tabulated enthalpies (of metal halides, carbonyls and RuO₄), all four methods put the way from the gaseous precursor to the film too far uphill, by a mean 1.6 to 1.9 eV a molecule (47% to 57% of the mean size). Their spread doesn't show this error, and how it's shared among the steps is unknown.", "A random 162 steps were searched again on PET-MAD alone, about three times as hard and from another seed. In rev-vdW-DF2 its top was over 0.1 eV lower (about 14% of a typical barrier) in 24, and that much higher in 11. Only 10 of the lower ones were converged saddles that lead to the products, and those were at most 0.5 eV lower.", "As a test of the program alone, VASP made r²SCAN+rVV10 single points on the same structures for 1099 steps of smaller fragments without spin. Its barriers differed from our DFT code's by a mean 0.004 eV (0.6% of their mean size), and by at most 0.03."], "outcome": "The top is a saddle that was converged on DFT's forces, with a negative curvature along its mode. DFT relaxations from its two sides gave the structures before and after it. Those could stop at 0.05 eV/Å, so either may be a shelf and no true minimum. It's the highest point of a path of several stages, not all of which DFT followed.", "top_above_the_reactants_eV": {"rev-vdW-DF2": 1.38, "r²SCAN+rVV10": 1.58, "optB88-vdW": 1.51, "RPBE": 1.42, "range": "0.20 eV, 14% of their mean size (0.20 eV without RPBE)"}, "reaction_energy_eV": {"rev-vdW-DF2": -0.31, "r²SCAN+rVV10": -0.23, "optB88-vdW": -0.3, "RPBE": -0.23, "range": "0.08 eV, 30% of their mean size (0.08 eV without RPBE)", "signs": "agree"}, "rates": {"about": "By transition-state theory, at kT/h over the highest in free energy of the top and the two sides, with no tunnelling, diffusion or count of equivalent paths. Where two fragments meet, a constant is per site, and is to be multiplied by both coverages. The adsorbate's atoms vibrate harmonically on a rigid slab, with imaginary modes and those under 50 cm⁻¹ raised to that, which understates the entropy of what is loosely bound.", "°C": [200, 300, 400], "forward": {"rev-vdW-DF2_zero_point_change_to_the_top_eV": -0.08, "rev-vdW-DF2_prefactor_over_the_top_at_300_°C_per_s": "6.7e+12", "log10_rate_constant_per_s": {"rev-vdW-DF2": [-1.1, 1.4, 3.2], "r²SCAN+rVV10": [-3.2, -0.4, 1.7], "optB88-vdW": [-2.5, 0.3, 2.2], "RPBE": [-1.5, 1.1, 2.9], "range": [2.1, 1.8, 1.5], "range_without_RPBE": [2.1, 1.8, 1.5]}}, "backward": {"rev-vdW-DF2_zero_point_change_to_the_top_eV": -0.15, "rev-vdW-DF2_prefactor_over_the_top_at_300_°C_per_s": "5.3e+13", "log10_rate_constant_per_s": {"rev-vdW-DF2": [-2.7, 0.3, 2.4], "r²SCAN+rVV10": [-4.0, -0.8, 1.4], "optB88-vdW": [-4.0, -0.8, 1.5], "RPBE": [-2.3, 0.6, 2.6], "range": [1.7, 1.4, 1.2], "range_without_RPBE": [1.3, 1.1, 1.0]}}}, "in_rev-vdW-DF2": {"apart": {"Co(acac)*": "Co to 4 Co and 6 Si; O to 1 Co; C to 1 Si; O to 1 Si", "H*": "H to 1 Co and 1 Si", "Co*": "Co to 4 Co and 6 Si", "Hacac*": "C to 1 Si (×2); O to 1 Si (×2); C to 1 Co"}, "along_the_path": {"before": {"eV_against_the_top_on_the_structures_mesh": -1.12, "parting_Co1–C8_Å": 2.08, "forming_O7–H16_Å": 3.08, "bonded": "Co to 4 Co and 6 Si; C to 1 Co and 1 Si; O to 1 Si (×2); H to 1 Co and 1 Si"}, "top": {"eV_against_the_top_on_the_structures_mesh": 0.0, "parting_Co1–C8_Å": 2.09, "forming_O7–H16_Å": 1.34, "bonded": "Co to 4 Co and 6 Si; C to 1 Co and 1 Si; O to 1 Si (×2); H to 1 Co"}, "after": {"eV_against_the_top_on_the_structures_mesh": -0.55, "parting_Co1–C8_Å": 2.1, "forming_O7–H16_Å": 0.99, "bonded": "Co to 4 Co and 6 Si; C to 1 Co; O to 1 Si (×2)"}}, "at_the_top": {"bonds_to_the_slab_Å": {"Co1–Si(s)": [2.39, 2.4, 2.4, 2.45, 2.51, 2.51], "Co1–Co(s)": [2.62, 2.65, 2.65, 2.66], "C6–Co(s)": [2.08], "C6–Si(s)": [2.37], "O7–Si(s)": [1.83], "O15–Si(s)": [1.75], "H16–Co(s)": [1.76]}, "own_bonds_Å": {"C2–C6": 1.51, "C6–O7": 1.49, "Co1–C8": 2.09, "C6–C8": 1.5, "C8–C10": 1.41, "C10–C11": 1.5, "C10–O15": 1.36}, "bader_charge_e": -1.46, "bader_charges_e": {"Co1": -0.05, "C2": 0.04, "C6": 0.19, "O7": -1.13, "C8": -0.1, "C10": 0.52, "C11": 0.02, "O15": -1.32}, "work_function_eV": {"clean": 5.09, "with_it": 4.45}, "d_band_centre_of_the_bonded_atoms_when_clean_eV": -1.29, "largest_move_of_a_slab_atom_Å": 0.23, "wavenumbers_cm-1": "1249i 96 120 123 149 179 185 190 195 221 248 250 294 319 355 391 431 503 529 583 621 742 806 853 891 906 989 998 1020 1045 1093 1154 1161 1290 1343 1348 1403 1413 1419 1425 1458 2901 2925 2982 2995 3005 3028 3037", "structure_Å": "Co1 0.00 0.00 0.06; C2 2.54 1.39 3.08; H3 1.99 1.61 4.02; H4 3.07 0.43 3.19; H5 3.29 2.18 2.92; C6 1.57 1.32 1.92; O7 0.80 2.59 1.82; C8 0.46 0.33 2.07; H9 -0.42 0.71 2.61; C10 0.61 -1.07 2.15; C11 -0.30 -1.90 3.01; H12 0.19 -1.99 4.00; H13 -0.42 -2.91 2.61; H14 -1.28 -1.42 3.15; O15 1.74 -1.71 1.76; H16 1.56 3.61 1.38; Co(s) 0.70 -1.72 -1.78; Co(s) -0.56 1.79 -1.80; Si(s) 1.37 0.49 -1.91; Si(s) -1.27 -0.42 -1.94; Co(s) -2.52 -0.85 -0.05; Co(s) 2.47 0.96 0.08; Si(s) -0.74 -2.27 -0.12; Si(s) -1.96 1.37 0.00; Si(s) 2.13 -1.33 0.10; Si(s) 0.72 2.40 0.00; Co(s) 1.39 4.61 -0.06"}}, "run_times": ["a search for a fragment's poses with the learned potential PET-MAD (105 atoms): 1,474 s on 16 vCPUs (Intel Xeon).", "a search for a step's saddles with the learned potential PET-MAD (106 atoms): 6,637 s on 16 vCPUs (Intel Xeon).", "rev-vdW-DF2 search for a saddle and its ends in our DFT code, with the learned potential PET-MAD choosing the steps, 2 runs (106 atoms): 853 to 1,133 s each on 16 vCPUs (AMD EPYC, Intel Xeon).", "rev-vdW-DF2 relaxation of a slab in our DFT code (90 atoms): 25 s on 16 vCPUs (AMD EPYC).", "rev-vdW-DF2 single point on a slab in our DFT code, with a search for lower electronic states, 3 runs (90 to 106 atoms): 59 to 470 s each on 16 vCPUs (AMD EPYC, Intel Xeon).", "r²SCAN+rVV10 single point on a slab in our DFT code, with a search for lower electronic states, 2 runs (90 to 106 atoms): 132 s each on 16 vCPUs (AMD EPYC).", "optB88-vdW single point on a slab in our DFT code, with a search for lower electronic states, 2 runs (90 to 106 atoms): 64 to 154 s each on 16 vCPUs (Intel Xeon).", "RPBE single point on a slab in our DFT code, with a search for lower electronic states, 2 runs (90 to 106 atoms): 38 to 131 s each on 16 vCPUs (AMD EPYC, Intel Xeon).", "searches for saddles and their ends with a learned potential, and not DFT (106 atoms): 32 s on one shared H100.", "rev-vdW-DF2 force constants of an adsorbate by finite differences in our DFT code, 3 runs (106 atoms): 404 to 729 s each on 16 vCPUs (AMD EPYC, Intel Xeon)."]}